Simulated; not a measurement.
{"material": "amorphous Be₂Nb₂O₇ on 4H-SiC", "family": "amorphous insulators on GaN and silicon carbide", "design": {"channel": "4H-SiC", "host": "Nb", "guest": "Be", "share": 0.5, "nitrogen": 0}, "what": "one periodic stack of amorphous Be₂Nb₂O₇ and 4H-SiC(0001), with two interfaces", "formula": "Be20Nb20C120H24O82Si120", "method": "Quenched from the melt with the learned potential PET-MAD, and partly relaxed in r²SCAN with the channel's inner planes held. The barriers use this stack's line-up, HSE06 edges for the channel, and dielectric-dependent PBE0 edges for the vibrating glass. The channel is two mirrored halves, whose backs are capped with hydrogen and face each other across a gap.", "check_against_measurements": {"summary": "Barriers for holes were compared with 18 photoemission values from three groups, mostly of simple oxides on GaN. A change of insulator within one group's values was 0.63 eV off, against 1.03 eV for predicting no change, but among the metal oxides alone it was hardly better than predicting no change. Barriers for electrons failed the same check (1.6 eV off, no better than no change), and oxynitrides, the interface's own dipole and the other properties are unchecked.", "properties": {"barrier for holes": {"bar": "missed, with an error in a change of 0.63 eV, where 0.5 was allowed and predicting no change gives 1.03", "least_change_taken_as_resolved": "0.65 eV"}}, "failed": {"barrier for electrons": "an error in a change of 1.63 eV, against a bar of 0.50 and 1.60 for predicting no change"}}, "known_limit": "Against 12 measured cases on GaN and SiC, ten of this method's conduction edges were within about 0.8 eV, as often high as low. MgO's was about 3 eV too low, and that of an oxide of Al and Ti 1.5 eV too high. So a change in the barrier for electrons between insulators was no better than predicting none.", "caveats": ["By our own rule, a cell is partly crystallised if its cations' strongest Bragg peak is over half a perfect crystal's. Glassy ones have 0.15 to 0.4 of it, and some lie between.", "The hybrid's gaps of these glasses can miss those of real films by about 2 eV either way. Silica's is 9.9 eV against a measured 8.9 (Afanas'ev and Stesmans, 2000), and MgO's barriers on GaN are 2.3 eV for holes and 0.1 for electrons, against a measured 1.2 and 2.8 (Supardan and colleagues, 2019)."], "quench_ps": 14.1, "partly_crystallised": false, "strongest_bragg_peak_of_the_cations": 0.261, "barriers_ev": {"electrons": -0.998, "holes": 3.42}, "r2scan_gap_at_one_k_point_ev": 0.415, "largest_force_left_ev_angstrom": 0.116, "structure_from_learned_potential": {"lattice_angstrom": [[9.228, 5.328, 0.0], [-9.228, 5.328, 0.0], [0.0, 0.0, 45.751]], "sites_fractional": [["Si", 0.0007, 0.4964, 0.6015], ["Si", 0.1662, 0.8355, 0.5987], ["Si", 0.0056, 0.0031, 0.5995], ["Si", 0.1616, 0.33, 0.5975], ["Si", 0.3367, 0.6687, 0.6004], ["Si", 0.3336, 0.1681, 0.5968], ["Si", 0.5013, 0.5054, 0.5984], ["Si", 0.6653, 0.8394, 0.5999], ["Si", 0.5019, 0.0044, 0.5984], ["Si", 0.6601, 0.3351, 0.6002], ["Si", 0.8364, 0.6753, 0.5995], ["Si", 0.8319, 0.1678, 0.5981], ["C", 0.1661, 0.6657, 0.5872], ["C", 0.3342, 0.0005, 0.5848], ["C", 0.1674, 0.1674, 0.5839], ["C", 0.3317, 0.4998, 0.5856], ["C", 0.4998, 0.8369, 0.585], ["C", 0.4996, 0.3378, 0.5844], ["C", 0.6681, 0.6728, 0.5855], ["C", 0.8354, 0.0015, 0.5861], ["C", 0.6671, 0.1721, 0.585], ["C", 0.8333, 0.5021, 0.5882], ["C", 0.0015, 0.8365, 0.5845], ["C", 0.9976, 0.3342, 0.5846], ["Si", 0.1664, 0.666, 0.5449], ["Si", 0.3334, 0.9995, 0.5438], ["Si", 0.1665, 0.1665, 0.5434], ["Si", 0.3331, 0.5, 0.5442], ["Si", 0.4998, 0.8339, 0.5441], ["Si", 0.5001, 0.3344, 0.5437], ["Si", 0.6671, 0.6682, 0.5443], ["Si", 0.8336, 0.9997, 0.5444], ["Si", 0.6667, 0.168, 0.544], ["Si", 0.8334, 0.5001, 0.5452], ["Si", 0.0001, 0.834, 0.5438], ["Si", 0.9994, 0.3338, 0.5438], ["C", 0.1667, 0.5, 0.5303], ["C", 0.3333, 0.8333, 0.5303], ["C", 0.1667, 1.0, 0.5303], ["C", 0.3333, 0.3333, 0.5303], ["C", 0.5, 0.6667, 0.5303], ["C", 0.5, 0.1667, 0.5303], ["C", 0.6667, 0.5, 0.5303], ["C", 0.8333, 0.8333, 0.5303], ["C", 0.6667, 1.0, 0.5303], ["C", 0.8333, 0.3333, 0.5303], ["C", 0.0, 0.6667, 0.5303], ["C", 0.0, 0.1667, 0.5303], ["Si", 0.1667, 0.5, 0.4889], ["Si", 0.3333, 0.8333, 0.4889], ["Si", 0.1667, 1.0, 0.4889], ["Si", 0.3333, 0.3333, 0.4889], ["Si", 0.5, 0.6667, 0.4889], ["Si", 0.5, 0.1667, 0.4889], ["Si", 0.6667, 0.5, 0.4889], ["Si", 0.8333, 0.8333, 0.4889], ["Si", 0.6667, 1.0, 0.4889], ["Si", 0.8333, 0.3333, 0.4889], ["Si", 0.0, 0.6667, 0.4889], ["Si", 0.0, 0.1667, 0.4889], ["C", 0.1667, 0.6667, 0.4751], ["C", 0.3333, 0.0, 0.4751], ["C", 0.1667, 0.1667, 0.4751], ["C", 0.3333, 0.5, 0.4751], ["C", 0.5, 0.8333, 0.4751], ["C", 0.5, 0.3333, 0.4751], ["C", 0.6667, 0.6667, 0.4751], ["C", 0.8333, 0.0, 0.4751], ["C", 0.6667, 0.1667, 0.4751], ["C", 0.8333, 0.5, 0.4751], ["C", 0.0, 0.8333, 0.4751], ["C", 0.0, 0.3333, 0.4751], ["Si", 0.1667, 0.6667, 0.4339], ["Si", 0.3333, 0.0, 0.4339], ["Si", 0.1667, 0.1667, 0.4339], ["Si", 0.3333, 0.5, 0.4339], ["Si", 0.5, 0.8333, 0.4339], ["Si", 0.5, 0.3333, 0.4339], ["Si", 0.6667, 0.6667, 0.4339], ["Si", 0.8333, 0.0, 0.4339], ["Si", 0.6667, 0.1667, 0.4339], ["Si", 0.8333, 0.5, 0.4339], ["Si", 0.0, 0.8333, 0.4339], ["Si", 0.0, 0.3333, 0.4339], ["C", 1.0, 0.5, 0.4202], ["C", 0.1667, 0.8333, 0.4202], ["C", 0.0, 0.0, 0.4202], ["C", 0.1667, 0.3333, 0.4202], ["C", 0.3333, 0.6667, 0.4202], ["C", 0.3333, 0.1667, 0.4202], ["C", 0.5, 0.5, 0.4202], ["C", 0.6667, 0.8333, 0.4202], ["C", 0.5, 1.0, 0.4202], ["C", 0.6667, 0.3333, 0.4202], ["C", 0.8333, 0.6667, 0.4202], ["C", 0.8333, 0.1667, 0.4202], ["Si", 1.0, 0.5, 0.3789], ["Si", 0.1667, 0.8333, 0.3789], ["Si", 0.0, 0.0, 0.3789], ["Si", 0.1667, 0.3333, 0.3789], ["Si", 0.3333, 0.6667, 0.3789], ["Si", 0.3333, 0.1667, 0.3789], ["Si", 0.5, 0.5, 0.3789], ["Si", 0.6667, 0.8333, 0.3789], ["Si", 0.5, 1.0, 0.3789], ["Si", 0.6667, 0.3333, 0.3789], ["Si", 0.8333, 0.6667, 0.3789], ["Si", 0.8333, 0.1667, 0.3789], ["C", 0.1667, 0.6667, 0.3651], ["C", 0.3333, 0.0, 0.3651], ["C", 0.1667, 0.1667, 0.3651], ["C", 0.3333, 0.5, 0.3651], ["C", 0.5, 0.8333, 0.3651], ["C", 0.5, 0.3333, 0.3651], ["C", 0.6667, 0.6667, 0.3651], ["C", 0.8333, 0.0, 0.3651], ["C", 0.6667, 0.1667, 0.3651], ["C", 0.8333, 0.5, 0.3651], ["C", 0.0, 0.8333, 0.3651], ["C", 0.0, 0.3333, 0.3651], ["H", 0.1667, 0.6667, 0.3417], ["H", 0.3333, 0.0, 0.3417], ["H", 0.1667, 0.1667, 0.3417], ["H", 0.3333, 0.5, 0.3417], ["H", 0.5, 0.8333, 0.3417], ["H", 0.5, 0.3333, 0.3417], ["H", 0.6667, 0.6667, 0.3417], ["H", 0.8333, 0.0, 0.3417], ["H", 0.6667, 0.1667, 0.3417], ["H", 0.8333, 0.5, 0.3417], ["H", 0.0, 0.8333, 0.3417], ["H", 0.0, 0.3333, 0.3417], ["Si", 0.9957, 0.4963, 0.9996], ["Si", 0.172, 0.8364, 0.9981], ["Si", 0.0101, 0.001, 0.9969], ["Si", 0.1674, 0.3366, 0.9993], ["Si", 0.33, 0.666, 0.9991], ["Si", 0.3362, 0.1718, 0.9999], ["Si", 0.502, 0.5013, 0.0007], ["Si", 0.6632, 0.8302, 0.9993], ["Si", 0.5027, 0.0024, 0.0024], ["Si", 0.6689, 0.3339, 0.0003], ["Si", 0.8298, 0.6686, 0.998], ["Si", 0.8327, 0.165, 0.0001], ["C", 0.1642, 0.6663, 0.0128], ["C", 0.3344, 0.0033, 0.0138], ["C", 0.1688, 0.1701, 0.0134], ["C", 0.3346, 0.5022, 0.0135], ["C", 0.4982, 0.8318, 0.014], ["C", 0.5022, 0.3348, 0.014], ["C", 0.6655, 0.6678, 0.0144], ["C", 0.836, 0.9977, 0.0115], ["C", 0.6692, 0.1684, 0.0151], ["C", 0.8331, 0.5025, 0.0133], ["C", 0.0024, 0.8324, 0.0122], ["C", 0.999, 0.3321, 0.014], ["Si", 0.1658, 0.6668, 0.0544], ["Si", 0.3328, 0.0005, 0.0549], ["Si", 0.1666, 0.1671, 0.0544], ["Si", 0.3335, 0.5006, 0.0547], ["Si", 0.4996, 0.8323, 0.055], ["Si", 0.5003, 0.3334, 0.055], ["Si", 0.6666, 0.6671, 0.055], ["Si", 0.8344, 0.9993, 0.0539], ["Si", 0.6675, 0.1674, 0.0555], ["Si", 0.8336, 0.501, 0.0545], ["Si", 0.0005, 0.833, 0.0538], ["Si", 0.9998, 0.3329, 0.0548], ["C", 0.1667, 0.5, 0.0687], ["C", 0.3333, 0.8333, 0.0687], ["C", 0.1667, 1.0, 0.0687], ["C", 0.3333, 0.3333, 0.0687], ["C", 0.5, 0.6667, 0.0687], ["C", 0.5, 0.1667, 0.0687], ["C", 0.6667, 0.5, 0.0687], ["C", 0.8333, 0.8333, 0.0687], ["C", 0.6667, 1.0, 0.0687], ["C", 0.8333, 0.3333, 0.0687], ["C", 0.0, 0.6667, 0.0687], ["C", 0.0, 0.1667, 0.0687], ["Si", 0.1667, 0.5, 0.1101], ["Si", 0.3333, 0.8333, 0.1101], ["Si", 0.1667, 1.0, 0.1101], ["Si", 0.3333, 0.3333, 0.1101], ["Si", 0.5, 0.6667, 0.1101], ["Si", 0.5, 0.1667, 0.1101], ["Si", 0.6667, 0.5, 0.1101], ["Si", 0.8333, 0.8333, 0.1101], ["Si", 0.6667, 1.0, 0.1101], ["Si", 0.8333, 0.3333, 0.1101], ["Si", 0.0, 0.6667, 0.1101], ["Si", 0.0, 0.1667, 0.1101], ["C", 0.1667, 0.6667, 0.1239], ["C", 0.3333, 0.0, 0.1239], ["C", 0.1667, 0.1667, 0.1239], ["C", 0.3333, 0.5, 0.1239], ["C", 0.5, 0.8333, 0.1239], ["C", 0.5, 0.3333, 0.1239], ["C", 0.6667, 0.6667, 0.1239], ["C", 0.8333, 0.0, 0.1239], ["C", 0.6667, 0.1667, 0.1239], ["C", 0.8333, 0.5, 0.1239], ["C", 0.0, 0.8333, 0.1239], ["C", 0.0, 0.3333, 0.1239], ["Si", 0.1667, 0.6667, 0.1651], ["Si", 0.3333, 0.0, 0.1651], ["Si", 0.1667, 0.1667, 0.1651], ["Si", 0.3333, 0.5, 0.1651], ["Si", 0.5, 0.8333, 0.1651], ["Si", 0.5, 0.3333, 0.1651], ["Si", 0.6667, 0.6667, 0.1651], ["Si", 0.8333, 0.0, 0.1651], ["Si", 0.6667, 0.1667, 0.1651], ["Si", 0.8333, 0.5, 0.1651], ["Si", 0.0, 0.8333, 0.1651], ["Si", 0.0, 0.3333, 0.1651], ["C", 1.0, 0.5, 0.1787], ["C", 0.1667, 0.8333, 0.1787], ["C", 0.0, 0.0, 0.1787], ["C", 0.1667, 0.3333, 0.1787], ["C", 0.3333, 0.6667, 0.1787], ["C", 0.3333, 0.1667, 0.1787], ["C", 0.5, 0.5, 0.1787], ["C", 0.6667, 0.8333, 0.1787], ["C", 0.5, 1.0, 0.1787], ["C", 0.6667, 0.3333, 0.1787], ["C", 0.8333, 0.6667, 0.1787], ["C", 0.8333, 0.1667, 0.1787], ["Si", 1.0, 0.5, 0.2201], ["Si", 0.1667, 0.8333, 0.2201], ["Si", 0.0, 0.0, 0.2201], ["Si", 0.1667, 0.3333, 0.2201], ["Si", 0.3333, 0.6667, 0.2201], ["Si", 0.3333, 0.1667, 0.2201], ["Si", 0.5, 0.5, 0.2201], ["Si", 0.6667, 0.8333, 0.2201], ["Si", 0.5, 1.0, 0.2201], ["Si", 0.6667, 0.3333, 0.2201], ["Si", 0.8333, 0.6667, 0.2201], ["Si", 0.8333, 0.1667, 0.2201], ["C", 0.1667, 0.6667, 0.2339], ["C", 0.3333, 0.0, 0.2339], ["C", 0.1667, 0.1667, 0.2339], ["C", 0.3333, 0.5, 0.2339], ["C", 0.5, 0.8333, 0.2339], ["C", 0.5, 0.3333, 0.2339], ["C", 0.6667, 0.6667, 0.2339], ["C", 0.8333, 0.0, 0.2339], ["C", 0.6667, 0.1667, 0.2339], ["C", 0.8333, 0.5, 0.2339], ["C", 0.0, 0.8333, 0.2339], ["C", 0.0, 0.3333, 0.2339], ["H", 0.1667, 0.6667, 0.2573], ["H", 0.3333, 0.0, 0.2573], ["H", 0.1667, 0.1667, 0.2573], ["H", 0.3333, 0.5, 0.2573], ["H", 0.5, 0.8333, 0.2573], ["H", 0.5, 0.3333, 0.2573], ["H", 0.6667, 0.6667, 0.2573], ["H", 0.8333, 0.0, 0.2573], ["H", 0.6667, 0.1667, 0.2573], ["H", 0.8333, 0.5, 0.2573], ["H", 0.0, 0.8333, 0.2573], ["H", 0.0, 0.3333, 0.2573], ["Nb", 0.756, 0.8034, 0.8834], ["O", 0.4553, 0.2193, 0.7284], ["O", 0.152, 0.985, 0.6881], ["Nb", 0.2604, 0.1679, 0.7054], ["Nb", 0.6011, 0.955, 0.9353], ["Be", 0.5149, 0.5294, 0.7018], ["O", 0.643, 0.8103, 0.963], ["O", 0.8539, 0.8349, 0.6882], ["O", 0.324, 0.7451, 0.8351], ["O", 0.2693, 0.9533, 0.7375], ["Nb", 0.7917, 0.1963, 0.7085], ["O", 0.5755, 0.9709, 0.7861], ["O", 0.5531, 0.3816, 0.8619], ["O", 0.4634, 0.1449, 0.6817], ["O", 0.7933, 0.0202, 0.8253], ["O", 0.2042, 0.8623, 0.9622], ["O", 0.634, 0.1551, 0.8322], ["Nb", 0.4132, 0.4962, 0.7608], ["O", 0.2703, 0.5684, 0.7362], ["O", 0.4497, 0.3562, 0.9152], ["Be", 0.062, 0.5599, 0.6661], ["Nb", 0.357, 0.6955, 0.7022], ["O", 0.038, 0.0142, 0.6352], ["Be", 0.6958, 0.0787, 0.8079], ["O", 0.6774, 0.3286, 0.9648], ["O", 0.47, 0.848, 0.7314], ["Be", 0.3131, 0.3478, 0.8999], ["Be", 0.1873, 0.0055, 0.9502], ["O", 0.1051, 0.2196, 0.8244], ["O", 0.1704, 0.5368, 0.6868], ["Be", 0.1813, 0.1758, 0.6443], ["O", 0.1118, 0.1775, 0.725], ["O", 0.3604, 0.4127, 0.7192], ["Be", 0.266, 0.3133, 0.8431], ["O", 0.523, 0.0333, 0.6342], ["Be", 0.5042, 0.6785, 0.6474], ["O", 0.1552, 0.0756, 0.7814], ["O", 0.5104, 0.4968, 0.9645], ["O", 0.0131, 0.665, 0.6781], ["O", 0.7365, 0.9296, 0.9083], ["O", 0.6516, 0.6558, 0.915], ["Nb", 0.7904, 0.8189, 0.7257], ["Nb", 0.6438, 0.4803, 0.896], ["O", 0.5746, 0.442, 0.6853], ["O", 0.051, 0.0058, 0.9629], ["O", 0.9052, 0.2749, 0.8574], ["O", 0.6791, 0.048, 0.6826], ["Be", 0.4463, 0.9981, 0.7893], ["O", 0.5227, 0.4139, 0.7681], ["O", 0.2448, 0.3572, 0.7758], ["O", 0.4268, 0.8529, 0.9199], ["O", 0.5176, 0.0, 0.9674], ["O", 0.7995, 0.6694, 0.9636], ["Be", 0.4332, 0.3406, 0.9492], ["Be", 0.4914, 0.2587, 0.7621], ["O", 0.4749, 0.1585, 0.7878], ["Be", 0.6131, 0.9623, 0.7527], ["O", 0.2235, 0.2311, 0.8746], ["O", 0.3409, 0.8495, 0.6865], ["O", 0.3354, 0.4844, 0.8435], ["Be", 0.212, 0.2265, 0.7975], ["Nb", 0.8109, 0.3063, 0.9376], ["O", 0.3491, 0.2693, 0.8194], ["O", 0.0063, 0.4653, 0.6374], ["O", 0.4767, 0.6485, 0.7913], ["Be", 0.6678, 0.018, 0.6483], ["O", 0.1628, 0.6517, 0.9205], ["Nb", 0.1595, 0.4884, 0.9333], ["O", 0.6189, 0.3272, 0.6359], ["Be", 0.5807, 0.4412, 0.6521], ["Be", 0.5765, 0.308, 0.6988], ["O", 0.3419, 0.1836, 0.9637], ["Be", 0.9847, 0.289, 0.648], ["Nb", 0.1245, 0.9046, 0.7696], ["O", 0.1183, 0.8392, 0.8572], ["O", 0.6724, 0.1402, 0.917], ["Nb", 0.9444, 0.128, 0.8483], ["O", 0.6452, 0.8486, 0.6357], ["O", 0.7033, 0.4099, 0.817], ["O", 0.7583, 0.9676, 0.7378], ["O", 0.8161, 0.1605, 0.9643], ["O", 0.9698, 0.3247, 0.7366], ["O", 0.174, 0.3586, 0.9642], ["O", 0.9767, 0.2712, 0.6835], ["Nb", 0.4427, 0.6659, 0.8309], ["O", 0.8373, 0.2467, 0.795], ["O", 0.1527, 0.8363, 0.6342], ["Nb", 0.5136, 0.2457, 0.8297], ["O", 0.208, 0.0103, 0.9145], ["O", 0.978, 0.3438, 0.9165], ["O", 0.6204, 0.1062, 0.7363], ["O", 0.957, 0.9721, 0.871], ["O", 0.9515, 0.8301, 0.7459], ["O", 0.5211, 0.5281, 0.6344], ["Nb", 0.1442, 0.7469, 0.8259], ["Nb", 0.4371, 0.0088, 0.7145], ["O", 0.7663, 0.4246, 0.9094], ["O", 0.3604, 0.6665, 0.6351], ["O", 0.8272, 0.1619, 0.6342], ["O", 0.3324, 0.1648, 0.6326], ["O", 0.0229, 0.5445, 0.8261], ["O", 0.8526, 0.7016, 0.6349], ["O", 0.7368, 0.325, 0.7002], ["O", 0.278, 0.8822, 0.7937], ["O", 0.1274, 0.292, 0.6324], ["O", 0.4877, 0.6532, 0.683], ["Be", 0.273, 0.7745, 0.9414], ["O", 0.6129, 0.6447, 0.73], ["Nb", 0.8423, 0.3553, 0.8249], ["Nb", 0.1292, 0.3685, 0.7156], ["Nb", 0.0098, 0.8204, 0.6625], ["O", 0.3731, 0.0934, 0.8585], ["O", 0.7891, 0.6483, 0.8731], ["O", 0.2507, 0.2615, 0.674], ["Nb", 0.1964, 0.0314, 0.8767], ["Be", 0.4778, 0.1533, 0.647], ["O", 0.2754, 0.4618, 0.9071], ["Be", 0.6594, 0.6643, 0.9512], ["O", 0.9805, 0.4695, 0.9641], ["O", 0.3094, 0.6657, 0.9635], ["O", 0.6107, 0.7609, 0.8554], ["O", 0.0152, 0.767, 0.7989]]}, "structure_after_r2scan": {"lattice_angstrom": [[9.228, 5.328, 0.0], [-9.228, 5.328, 0.0], [0.0, 0.0, 45.751]], "sites_fractional": [["Si", 0.9995, 0.494, 0.601], ["Si", 0.1657, 0.8334, 0.5985], ["Si", 0.0043, 0.001, 0.5996], ["Si", 0.1611, 0.3285, 0.5973], ["Si", 0.3366, 0.6666, 0.6006], ["Si", 0.3322, 0.1675, 0.5976], ["Si", 0.501, 0.503, 0.5982], ["Si", 0.6647, 0.837, 0.5998], ["Si", 0.501, 0.002, 0.5983], ["Si", 0.6596, 0.3323, 0.5998], ["Si", 0.8352, 0.6726, 0.5991], ["Si", 0.8304, 0.165, 0.5977], ["C", 0.1661, 0.6642, 0.5874], ["C", 0.3333, 1.0, 0.5854], ["C", 0.1666, 0.1658, 0.5841], ["C", 0.3312, 0.498, 0.5857], ["C", 0.499, 0.8349, 0.5851], ["C", 0.4986, 0.3354, 0.5846], ["C", 0.6675, 0.6707, 0.5855], ["C", 0.8346, 0.9993, 0.586], ["C", 0.666, 0.1697, 0.5849], ["C", 0.8325, 0.5, 0.5881], ["C", 0.0008, 0.8346, 0.5846], ["C", 0.9968, 0.3321, 0.5845], ["Si", 0.1666, 0.6657, 0.5448], ["Si", 0.3333, 0.9997, 0.5439], ["Si", 0.1666, 0.1662, 0.5434], ["Si", 0.3329, 0.4995, 0.5442], ["Si", 0.4996, 0.8335, 0.5441], ["Si", 0.4996, 0.3338, 0.5437], ["Si", 0.667, 0.668, 0.5441], ["Si", 0.8336, 0.9992, 0.5443], ["Si", 0.6666, 0.1676, 0.5438], ["Si", 0.8332, 0.4996, 0.5449], ["Si", 1.0, 0.8338, 0.5438], ["Si", 0.9992, 0.3333, 0.5436], ["C", 0.1667, 0.5, 0.5303], ["C", 0.3333, 0.8333, 0.5303], ["C", 0.1667, 1.0, 0.5303], ["C", 0.3333, 0.3333, 0.5303], ["C", 0.5, 0.6667, 0.5303], ["C", 0.5, 0.1667, 0.5303], ["C", 0.6667, 0.5, 0.5303], ["C", 0.8333, 0.8333, 0.5303], ["C", 0.6667, 1.0, 0.5303], ["C", 0.8333, 0.3333, 0.5303], ["C", 0.0, 0.6667, 0.5303], ["C", 0.0, 0.1667, 0.5303], ["Si", 0.1667, 0.5, 0.4889], ["Si", 0.3333, 0.8333, 0.4889], ["Si", 0.1667, 1.0, 0.4889], ["Si", 0.3333, 0.3333, 0.4889], ["Si", 0.5, 0.6667, 0.4889], ["Si", 0.5, 0.1667, 0.4889], ["Si", 0.6667, 0.5, 0.4889], ["Si", 0.8333, 0.8333, 0.4889], ["Si", 0.6667, 1.0, 0.4889], ["Si", 0.8333, 0.3333, 0.4889], ["Si", 0.0, 0.6667, 0.4889], ["Si", 0.0, 0.1667, 0.4889], ["C", 0.1667, 0.6667, 0.4751], ["C", 0.3333, 0.0, 0.4751], ["C", 0.1667, 0.1667, 0.4751], ["C", 0.3333, 0.5, 0.4751], ["C", 0.5, 0.8333, 0.4751], ["C", 0.5, 0.3333, 0.4751], ["C", 0.6667, 0.6667, 0.4751], ["C", 0.8333, 0.0, 0.4751], ["C", 0.6667, 0.1667, 0.4751], ["C", 0.8333, 0.5, 0.4751], ["C", 0.0, 0.8333, 0.4751], ["C", 0.0, 0.3333, 0.4751], ["Si", 0.1667, 0.6667, 0.4339], ["Si", 0.3333, 0.0, 0.4339], ["Si", 0.1667, 0.1667, 0.4339], ["Si", 0.3333, 0.5, 0.4339], ["Si", 0.5, 0.8333, 0.4339], ["Si", 0.5, 0.3333, 0.4339], ["Si", 0.6667, 0.6667, 0.4339], ["Si", 0.8333, 0.0, 0.4339], ["Si", 0.6667, 0.1667, 0.4339], ["Si", 0.8333, 0.5, 0.4339], ["Si", 0.0, 0.8333, 0.4339], ["Si", 0.0, 0.3333, 0.4339], ["C", 1.0, 0.5, 0.4202], ["C", 0.1667, 0.8333, 0.4202], ["C", 0.0, 0.0, 0.4202], ["C", 0.1667, 0.3333, 0.4202], ["C", 0.3333, 0.6667, 0.4202], ["C", 0.3333, 0.1667, 0.4202], ["C", 0.5, 0.5, 0.4202], ["C", 0.6667, 0.8333, 0.4202], ["C", 0.5, 1.0, 0.4202], ["C", 0.6667, 0.3333, 0.4202], ["C", 0.8333, 0.6667, 0.4202], ["C", 0.8333, 0.1667, 0.4202], ["Si", 1.0, 0.5, 0.3789], ["Si", 0.1667, 0.8333, 0.3789], ["Si", 0.0, 0.0, 0.3789], ["Si", 0.1667, 0.3333, 0.3789], ["Si", 0.3333, 0.6667, 0.3789], ["Si", 0.3333, 0.1667, 0.3789], ["Si", 0.5, 0.5, 0.3789], ["Si", 0.6667, 0.8333, 0.3789], ["Si", 0.5, 1.0, 0.3789], ["Si", 0.6667, 0.3333, 0.3789], ["Si", 0.8333, 0.6667, 0.3789], ["Si", 0.8333, 0.1667, 0.3789], ["C", 0.1667, 0.6667, 0.3651], ["C", 0.3333, 0.0, 0.3651], ["C", 0.1667, 0.1667, 0.3651], ["C", 0.3333, 0.5, 0.3651], ["C", 0.5, 0.8333, 0.3651], ["C", 0.5, 0.3333, 0.3651], ["C", 0.6667, 0.6667, 0.3651], ["C", 0.8333, 0.0, 0.3651], ["C", 0.6667, 0.1667, 0.3651], ["C", 0.8333, 0.5, 0.3651], ["C", 0.0, 0.8333, 0.3651], ["C", 0.0, 0.3333, 0.3651], ["H", 0.1667, 0.6667, 0.3417], ["H", 0.3333, 0.0, 0.3417], ["H", 0.1667, 0.1667, 0.3417], ["H", 0.3333, 0.5, 0.3417], ["H", 0.5, 0.8333, 0.3417], ["H", 0.5, 0.3333, 0.3417], ["H", 0.6667, 0.6667, 0.3417], ["H", 0.8333, 0.0, 0.3417], ["H", 0.6667, 0.1667, 0.3417], ["H", 0.8333, 0.5, 0.3417], ["H", 0.0, 0.8333, 0.3417], ["H", 0.0, 0.3333, 0.3417], ["Si", 0.9953, 0.4946, 0.0001], ["Si", 0.1711, 0.834, 0.9988], ["Si", 0.0095, 0.9991, 0.9974], ["Si", 0.1669, 0.3349, 0.9998], ["Si", 0.3292, 0.6639, 0.9995], ["Si", 0.3354, 0.1697, 0.0003], ["Si", 0.5013, 0.4993, 0.0011], ["Si", 0.6627, 0.8291, 0.9996], ["Si", 0.5021, 0.0008, 0.0029], ["Si", 0.6689, 0.3324, 0.0008], ["Si", 0.8299, 0.6674, 0.9985], ["Si", 0.8326, 0.163, 0.001], ["C", 0.1637, 0.6643, 0.0129], ["C", 0.3341, 0.0017, 0.0138], ["C", 0.1681, 0.1686, 0.0134], ["C", 0.3345, 0.5007, 0.0135], ["C", 0.4976, 0.8303, 0.014], ["C", 0.502, 0.3331, 0.0139], ["C", 0.6651, 0.6666, 0.0143], ["C", 0.8356, 0.9959, 0.0115], ["C", 0.6687, 0.1669, 0.0151], ["C", 0.833, 0.5014, 0.0133], ["C", 0.0019, 0.8308, 0.0125], ["C", 0.9989, 0.3307, 0.0141], ["Si", 0.1655, 0.6663, 0.0546], ["Si", 0.3328, 0.0003, 0.0551], ["Si", 0.1666, 0.1669, 0.0546], ["Si", 0.3336, 0.5004, 0.0548], ["Si", 0.4994, 0.8319, 0.0551], ["Si", 0.5002, 0.3331, 0.0552], ["Si", 0.6663, 0.6669, 0.0551], ["Si", 0.8342, 0.9988, 0.0541], ["Si", 0.6673, 0.1672, 0.0557], ["Si", 0.8335, 0.5008, 0.0547], ["Si", 0.0003, 0.8325, 0.0541], ["Si", 0.9997, 0.3326, 0.0551], ["C", 0.1667, 0.5, 0.0687], ["C", 0.3333, 0.8333, 0.0687], ["C", 0.1667, 1.0, 0.0687], ["C", 0.3333, 0.3333, 0.0687], ["C", 0.5, 0.6667, 0.0687], ["C", 0.5, 0.1667, 0.0687], ["C", 0.6667, 0.5, 0.0687], ["C", 0.8333, 0.8333, 0.0687], ["C", 0.6667, 1.0, 0.0687], ["C", 0.8333, 0.3333, 0.0687], ["C", 0.0, 0.6667, 0.0687], ["C", 0.0, 0.1667, 0.0687], ["Si", 0.1667, 0.5, 0.1101], ["Si", 0.3333, 0.8333, 0.1101], ["Si", 0.1667, 1.0, 0.1101], ["Si", 0.3333, 0.3333, 0.1101], ["Si", 0.5, 0.6667, 0.1101], ["Si", 0.5, 0.1667, 0.1101], ["Si", 0.6667, 0.5, 0.1101], ["Si", 0.8333, 0.8333, 0.1101], ["Si", 0.6667, 1.0, 0.1101], ["Si", 0.8333, 0.3333, 0.1101], ["Si", 0.0, 0.6667, 0.1101], ["Si", 0.0, 0.1667, 0.1101], ["C", 0.1667, 0.6667, 0.1239], ["C", 0.3333, 0.0, 0.1239], ["C", 0.1667, 0.1667, 0.1239], ["C", 0.3333, 0.5, 0.1239], ["C", 0.5, 0.8333, 0.1239], ["C", 0.5, 0.3333, 0.1239], ["C", 0.6667, 0.6667, 0.1239], ["C", 0.8333, 0.0, 0.1239], ["C", 0.6667, 0.1667, 0.1239], ["C", 0.8333, 0.5, 0.1239], ["C", 0.0, 0.8333, 0.1239], ["C", 0.0, 0.3333, 0.1239], ["Si", 0.1667, 0.6667, 0.1651], ["Si", 0.3333, 0.0, 0.1651], ["Si", 0.1667, 0.1667, 0.1651], ["Si", 0.3333, 0.5, 0.1651], ["Si", 0.5, 0.8333, 0.1651], ["Si", 0.5, 0.3333, 0.1651], ["Si", 0.6667, 0.6667, 0.1651], ["Si", 0.8333, 0.0, 0.1651], ["Si", 0.6667, 0.1667, 0.1651], ["Si", 0.8333, 0.5, 0.1651], ["Si", 0.0, 0.8333, 0.1651], ["Si", 0.0, 0.3333, 0.1651], ["C", 1.0, 0.5, 0.1787], ["C", 0.1667, 0.8333, 0.1787], ["C", 0.0, 0.0, 0.1787], ["C", 0.1667, 0.3333, 0.1787], ["C", 0.3333, 0.6667, 0.1787], ["C", 0.3333, 0.1667, 0.1787], ["C", 0.5, 0.5, 0.1787], ["C", 0.6667, 0.8333, 0.1787], ["C", 0.5, 1.0, 0.1787], ["C", 0.6667, 0.3333, 0.1787], ["C", 0.8333, 0.6667, 0.1787], ["C", 0.8333, 0.1667, 0.1787], ["Si", 1.0, 0.5, 0.2201], ["Si", 0.1667, 0.8333, 0.2201], ["Si", 0.0, 0.0, 0.2201], ["Si", 0.1667, 0.3333, 0.2201], ["Si", 0.3333, 0.6667, 0.2201], ["Si", 0.3333, 0.1667, 0.2201], ["Si", 0.5, 0.5, 0.2201], ["Si", 0.6667, 0.8333, 0.2201], ["Si", 0.5, 1.0, 0.2201], ["Si", 0.6667, 0.3333, 0.2201], ["Si", 0.8333, 0.6667, 0.2201], ["Si", 0.8333, 0.1667, 0.2201], ["C", 0.1667, 0.6667, 0.2339], ["C", 0.3333, 0.0, 0.2339], ["C", 0.1667, 0.1667, 0.2339], ["C", 0.3333, 0.5, 0.2339], ["C", 0.5, 0.8333, 0.2339], ["C", 0.5, 0.3333, 0.2339], ["C", 0.6667, 0.6667, 0.2339], ["C", 0.8333, 0.0, 0.2339], ["C", 0.6667, 0.1667, 0.2339], ["C", 0.8333, 0.5, 0.2339], ["C", 0.0, 0.8333, 0.2339], ["C", 0.0, 0.3333, 0.2339], ["H", 0.1667, 0.6667, 0.2573], ["H", 0.3333, 0.0, 0.2573], ["H", 0.1667, 0.1667, 0.2573], ["H", 0.3333, 0.5, 0.2573], ["H", 0.5, 0.8333, 0.2573], ["H", 0.5, 0.3333, 0.2573], ["H", 0.6667, 0.6667, 0.2573], ["H", 0.8333, 0.0, 0.2573], ["H", 0.6667, 0.1667, 0.2573], ["H", 0.8333, 0.5, 0.2573], ["H", 0.0, 0.8333, 0.2573], ["H", 0.0, 0.3333, 0.2573], ["Nb", 0.7504, 0.7922, 0.8839], ["O", 0.4562, 0.2054, 0.7286], ["O", 0.156, 0.9784, 0.6873], ["Nb", 0.2609, 0.156, 0.7056], ["Nb", 0.5977, 0.9518, 0.9357], ["Be", 0.5134, 0.5164, 0.7018], ["O", 0.642, 0.8087, 0.9628], ["O", 0.8547, 0.8252, 0.6886], ["O", 0.3161, 0.7237, 0.8347], ["O", 0.2711, 0.9429, 0.7375], ["Nb", 0.7933, 0.1882, 0.7087], ["O", 0.5727, 0.955, 0.7856], ["O", 0.5531, 0.3568, 0.8629], ["O", 0.4656, 0.1366, 0.6815], ["O", 0.7936, 0.0053, 0.8243], ["O", 0.203, 0.8574, 0.9625], ["O", 0.6299, 0.1344, 0.8318], ["Nb", 0.4141, 0.4801, 0.7611], ["O", 0.269, 0.5485, 0.7342], ["O", 0.4546, 0.3518, 0.9157], ["Be", 0.0594, 0.5522, 0.6656], ["Nb", 0.3536, 0.6819, 0.7013], ["O", 0.0355, 0.0106, 0.6356], ["Be", 0.6931, 0.0635, 0.8073], ["O", 0.6776, 0.3253, 0.9649], ["O", 0.4665, 0.833, 0.7308], ["Be", 0.3162, 0.3404, 0.9007], ["Be", 0.1849, 0.9988, 0.9512], ["O", 0.1054, 0.2078, 0.8254], ["O", 0.1664, 0.5264, 0.6858], ["Be", 0.1742, 0.1734, 0.6448], ["O", 0.119, 0.1597, 0.7275], ["O", 0.3613, 0.3952, 0.7193], ["Be", 0.2659, 0.2976, 0.8439], ["O", 0.5217, 0.0283, 0.6342], ["Be", 0.5056, 0.6726, 0.6471], ["O", 0.1488, 0.0553, 0.7834], ["O", 0.5116, 0.4943, 0.9646], ["O", 0.011, 0.6573, 0.678], ["O", 0.7305, 0.9217, 0.9067], ["O", 0.6539, 0.6499, 0.9152], ["Nb", 0.7884, 0.8023, 0.7258], ["Nb", 0.6473, 0.4721, 0.896], ["O", 0.569, 0.4268, 0.6848], ["O", 0.0497, 0.0012, 0.9632], ["O", 0.8954, 0.2563, 0.8571], ["O", 0.6783, 0.0414, 0.6825], ["Be", 0.4427, 0.9809, 0.7892], ["O", 0.5236, 0.3983, 0.7684], ["O", 0.248, 0.3424, 0.7768], ["O", 0.4232, 0.85, 0.9203], ["O", 0.5181, 0.9978, 0.9676], ["O", 0.8002, 0.668, 0.9639], ["Be", 0.4381, 0.3369, 0.95], ["Be", 0.4912, 0.2422, 0.7625], ["O", 0.4704, 0.1398, 0.7878], ["Be", 0.6105, 0.9459, 0.7524], ["O", 0.2299, 0.2197, 0.8756], ["O", 0.3368, 0.8378, 0.6865], ["O", 0.3391, 0.469, 0.8441], ["Be", 0.2096, 0.2101, 0.7985], ["Nb", 0.8142, 0.3027, 0.9391], ["O", 0.3463, 0.2508, 0.8201], ["O", 0.0028, 0.46, 0.6371], ["O", 0.4756, 0.6326, 0.7913], ["Be", 0.6679, 0.0135, 0.648], ["O", 0.1621, 0.6457, 0.9206], ["Nb", 0.1613, 0.4834, 0.9337], ["O", 0.618, 0.3206, 0.6357], ["Be", 0.5771, 0.432, 0.6514], ["Be", 0.5763, 0.2964, 0.6987], ["O", 0.3416, 0.1803, 0.9638], ["Be", 0.9809, 0.2837, 0.6469], ["Nb", 0.1229, 0.8894, 0.7696], ["O", 0.1131, 0.824, 0.8564], ["O", 0.6737, 0.1367, 0.9175], ["Nb", 0.9398, 0.1131, 0.8482], ["O", 0.6454, 0.8442, 0.6359], ["O", 0.6973, 0.3902, 0.8172], ["O", 0.7539, 0.9473, 0.7385], ["O", 0.8179, 0.1584, 0.9649], ["O", 0.9757, 0.3018, 0.7345], ["O", 0.1718, 0.3551, 0.9645], ["O", 0.9725, 0.2588, 0.682], ["Nb", 0.4396, 0.6498, 0.8309], ["O", 0.8328, 0.2317, 0.794], ["O", 0.1525, 0.8332, 0.6342], ["Nb", 0.5073, 0.2233, 0.8311], ["O", 0.2033, 0.998, 0.9147], ["O", 0.9791, 0.3393, 0.9169], ["O", 0.6204, 0.0914, 0.7363], ["O", 0.9568, 0.9619, 0.871], ["O", 0.9496, 0.8147, 0.7458], ["O", 0.5218, 0.5236, 0.6344], ["Nb", 0.1384, 0.7288, 0.8257], ["Nb", 0.4382, 0.9972, 0.7139], ["O", 0.7728, 0.4253, 0.9101], ["O", 0.3615, 0.663, 0.6354], ["O", 0.8244, 0.1578, 0.6338], ["O", 0.3307, 0.1685, 0.6338], ["O", 0.0173, 0.5265, 0.8257], ["O", 0.8513, 0.6978, 0.6348], ["O", 0.7375, 0.3179, 0.702], ["O", 0.2743, 0.8647, 0.7935], ["O", 0.1258, 0.2896, 0.6323], ["O", 0.4863, 0.6404, 0.6829], ["Be", 0.2692, 0.7674, 0.9423], ["O", 0.6111, 0.627, 0.7298], ["Nb", 0.8371, 0.3389, 0.8241], ["Nb", 0.1346, 0.3501, 0.7119], ["Nb", 0.008, 0.8122, 0.6618], ["O", 0.3678, 0.0706, 0.8586], ["O", 0.7793, 0.6345, 0.8714], ["O", 0.2255, 0.2547, 0.6767], ["Nb", 0.1913, 0.017, 0.8771], ["Be", 0.4802, 0.1494, 0.6467], ["O", 0.277, 0.4535, 0.9075], ["Be", 0.6588, 0.6598, 0.9522], ["O", 0.9797, 0.4662, 0.9643], ["O", 0.3072, 0.6605, 0.9637], ["O", 0.6035, 0.7487, 0.8555], ["O", 0.0119, 0.7471, 0.798]]}, "definitions": "The barrier for holes is the channel's valence edge less the insulator's, and that for electrons is the insulator's conduction edge less the channel's. By our own rule, the glass's valence edge passes over one filled level for every 20 anions, which in oxides usually puts it 0.2 to 0.7 eV under the highest, and with nitrogen can put it further. Its conduction edge passes over up to as many empty levels that are spread over fewer than ten atoms.", "run_times": ["r²SCAN and HSE06 on the channel's crystal (8 atoms): 8 s on 16 vCPUs (Intel Xeon).", "melt, quench and vibrations of the glass with PET-MAD, 6 runs (110 atoms): 2,568 to 3,094 s each on 4 vCPUs (AMD EPYC).", "r²SCAN relaxation of the glass in the DFT code, 6 runs (110 atoms): 156 to 408 s each on 16 vCPUs (AMD EPYC, Intel Xeon).", "levels of the glass in the DFT code, once with HSE06 and twice with dielectric-dependent PBE0, 6 runs (110 atoms): 236 to 438 s each on 16 vCPUs (AMD EPYC, Intel Xeon).", "melt and quench of the insulator on the channel with PET-MAD, 10 runs (290 atoms): 595 to 2,209 s each on 16 vCPUs (AMD EPYC, Intel Xeon).", "r²SCAN relaxation of the stack in the DFT code, 10 runs (386 atoms): 203 to 293 s each on 16 vCPUs (Intel Xeon)."]}